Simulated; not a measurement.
{"formula": "K2UTiS6", "space_group": "Cm", "property": "electric field gradients and quadrupole couplings", "method": {"name": "r²SCAN", "program": "dft", "known_error": "In our tests on 74 crystals, 83 quadrupole couplings of various elements lay typically 10% from the measured ones, and within 25% four times in five, though small ones can be far off."}, "notes": ["The gradients are for atoms at rest. Vzz is the tensor's principal value of largest size. A coupling is the size of eQVzz/h, for the isotope's tabulated quadrupole moment Q (Stone, IAEA, INDC(NDS)-0833, 2021). A site's number counts its element's sites in the structure's order.", "Spin–orbit coupling is left out, which can move the gradients at and beside U. In our tests it moved some heavy elements' by next to nothing, and Bi's in Bi₂Se₃ by over half.", "The remaining notes are on the crystal's structure and ground state.", "The ground state's two gaps alone don't show whether spin–orbit coupling has inverted the bands.", "With spin–orbit coupling a gap in r²SCAN is usually too narrow, unless the bands are inverted, so it needn't be nearer the real one than the gap without."], "caution": "Some of these results are doubtful; see the notes after them.", "structure": {"cell": {"a": 9.894, "b": 9.898, "c": 7.001, "beta": 134.83}, "sites": [["K", "4b", 0, 0.2494, 0], ["U", "2a", 0.4872, 0, 0.4828], ["Ti", "2a", 0.9734, 0, 0.4713], ["S", "2a", 0.227, 0, 0.4644], ["S", "2a", 0.2639, 0, 0.9862], ["S", "2a", 0.7357, 0, 0.0157], ["S", "2a", 0.7808, 0, 0.549], ["S", "4b", 0.0112, 0.2463, 0.511]], "relaxed_in": "r²SCAN", "starting_structure": "a calculated one from the Alexandria database"}, "values": {"sites": {"K": {"Vzz_1e21_V_per_m2": -0.24, "asymmetry": 0.22, "isotope": "39K", "quadrupole_coupling_size_MHz": 0.35, "highest_NQR_line_MHz": 0.176}, "U": {"Vzz_1e21_V_per_m2": null}, "Ti": {"Vzz_1e21_V_per_m2": -1.09, "asymmetry": 0.82, "Vzz_axis": "at 22° to its shortest bond (to S)", "isotope": "49Ti", "quadrupole_coupling_size_MHz": 6.53, "highest_NQR_line_MHz": 1.3}, "S1": {"Vzz_1e21_V_per_m2": 0.88, "asymmetry": 0.05, "isotope": "33S", "quadrupole_coupling_size_MHz": 1.48, "highest_NQR_line_MHz": 0.741}, "S2": {"Vzz_1e21_V_per_m2": -0.195, "asymmetry": 0.36, "isotope": "33S", "quadrupole_coupling_size_MHz": 0.327, "highest_NQR_line_MHz": 0.167}, "S3": {"Vzz_1e21_V_per_m2": 0.57, "asymmetry": 0.85, "isotope": "33S", "quadrupole_coupling_size_MHz": 0.95, "highest_NQR_line_MHz": 0.529}, "S4": {"Vzz_1e21_V_per_m2": 1.42, "asymmetry": 0.53, "isotope": "33S", "quadrupole_coupling_size_MHz": 2.38, "highest_NQR_line_MHz": 1.24}, "S5": {"Vzz_1e21_V_per_m2": 1.37, "asymmetry": 0.38, "isotope": "33S", "quadrupole_coupling_size_MHz": 2.29, "highest_NQR_line_MHz": 1.17}}}, "ground_state": {"method": "r²SCAN", "program": "dft", "energy_above_hull_meV_per_atom": 93, "magnetic_order": "none"}, "notes_on_the_results": {"notes": ["In 10²¹ V/m², Vzz comes out as +4.03 (asymmetry 0.82) at U. That isn't given as a value, since the f shell may be partly filled, and this calculation can't be relied on for which of its orbitals are filled.", "Where the asymmetry is near 1, Vzz's sign and axis say little.", "The remaining notes are on the crystal's structure and ground state.", "In r²SCAN, a gap as narrow as this crystal's is often half the real one, or less."]}, "run_times": {"this_property": ["r²SCAN single point with electric field gradients (10 atoms, 180 k-points): 18 s on 4 vCPUs (AMD EPYC)."]}}